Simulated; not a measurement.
{"material": "amorphous SrTiO₃", "defect": "Si in place of Ti", "method": "These results are calculated by density functional theory, in the hybrid HSE06 unless a key names another functional. The film is modelled by 6 periodic cells, with no surface, which were chosen from 8 for a low energy and a wide gap. First the learned potential PET-MAD-S 1.6 quenched them from the melt at about 60 K/ps, with springs to keep hot anions from pairing. r²SCAN then aged each by keeping whichever of over 100 local disturbances lowered it, and r²SCAN+rVV10 relaxed it to zero stress. Plain r²SCAN then relaxed its atoms once more. Each site is a random Ti atom of a cell. The film only relaxes about the defect, and isn't melted or annealed with it, so an impurity that was there during growth may be bonded otherwise. Our plane-wave PAW DFT code relaxed each charge at fixed volume and spin, first in r²SCAN (500 eV) from distorted starts and from the neighbouring charges' structures, and then in HSE06 (450 eV) from the best of those, at Γ. Spin–orbit coupling and zero-point motion are left out. Charged cells have Kumagai and Oba's correction, and vertical levels that of Gake et al., both in our own code, with the film's dielectric constants from perturbation theory in r²SCAN, at Γ in one to three of its cells.", "known_error": "In our tests, mostly on vacancies, H and main-group guests in oxides and nitrides, a site's thermodynamic level in HSE06 moved by 0.05 eV in VASP at the same structures (root mean square), by 0.2 in a cell four times as large, and by 0.2 with 60% more starts, which moved a mean of six sites by 0.1. Most hardly moved, and a few by 1 eV or more. Those starts moved HSE06's vertical levels by 0.4 eV, and formation energies in both HSE06 and r²SCAN by 0.2, apart from two sites in Si₃N₄. Where we compared them, HSE06's gaps of such cells lay from about 1.5 eV under measured ones (SiO₂ and AlN) to about 1 over (Nb₂O₅), so whether a level near an edge is in a real film's gap isn't settled.", "check_against_measurements": "In HSE06, eleven vertical levels in amorphous oxides were 0.9 eV from measured absorption, photoemission and detrapping energies (root mean square), which misses our bar of 0.6, though an absorption also has the attraction that these leave out. The error in a change was 1.2 eV, against 2.1 for predicting none. HSE06's thermodynamic levels in two silicate glasses failed against redox potentials in melts: under 80% of pairs were in order, and changes were worse than predicting none. A melt compensates each charge and these cells don't, and the errors follow the defect's charge, by about 1 eV for each unit.", "definitions": "A level is the Fermi level at which two relaxed charges are equal in energy, whatever barrier lies between them. A vertical level keeps the atoms of its first charge, and has no attraction between electron and hole. Each method's edges are its own highest filled and lowest empty levels of the same cell with nothing added. They can be tail states, and they and the film's own traps can lie on the miscoordinated atoms that a fast quench leaves. U is the level at which a charge gains an electron less that at which it loses one. It is given only at sites where every carrier is on or beside the defect, and the spin on the Si changes in both steps with no bond between anions made or broken, so its mean needn't be the difference of the mean levels. A carrier counts as spread if under about half of it lies in a sphere of 15 atoms' volume. So small a cell can't hold a shallow, hydrogen-like state. A state with no unpaired electron is spin-restricted. Each method has its own state of each charge, which is the lowest that it found, except that one with a spread carrier has to be 0.7 eV lower to count, and one with a carrier trapped elsewhere 0.5 eV. Charges that weren't tried can be lower, as the film itself can trap further carriers. A bond is any contact within 0.45 Å of the covalent radii's sum that no third atom bridges at over 80°. Formation energies have the Fermi level at the method's own valence edge, and exchange atoms with Si and ω-Ti. They leave out what the glass itself gained, where undoing the defect shows a gain. If the Si held all the change, its formal valence would be the charge plus 4. An atom's spin or share is that in its Voronoi cell.", "charges_tried": ["+1", "0", "−1", "−2"], "site": "3 of 6", "place_angstrom": [8.45, 8.73, 8.5], "bonds_of_the_Ti_that_was_there_in_r2scan": "O at 1.78, O at 1.80, O at 1.82, O at 1.91 Å", "the_host_cells_atoms_by_number_of_bonds_in_r2scan": {"O": {"3": 5, "4": 50, "5": 7, "6": 1}, "Sr": {"6": 7, "7": 8, "8": 5, "9": 1}, "Ti": {"4": 3, "5": 11, "6": 7}}, "structure_before_relaxing_made_from_the_r2scan_host": {"lattice_angstrom": [[11.276, 0.061, 0.362], [0.058, 11.04, -0.125], [0.376, -0.13, 12.025]], "positions_angstrom": {"O1": [2.14, 9.88, 2.9], "O2": [3.63, 4.56, 11.23], "O3": [3.22, 4.97, 8.41], "O4": [2.1, 11.0, 0.43], "O5": [11.29, 9.67, 11.74], "O6": [5.73, 1.64, 10.66], "O7": [7.1, 1.14, 0.83], "O8": [6.98, 6.11, 3.68], "O9": [2.59, 9.4, 5.46], "O10": [4.28, 10.55, 9.58], "O11": [4.63, 5.08, 3.17], "O12": [5.54, 3.71, 0.81], "O13": [1.53, 6.75, 10.02], "O14": [5.35, 9.68, 12.7], "O15": [8.97, 7.04, 8.96], "O16": [0.37, 9.31, 8.55], "O17": [8.07, 4.92, 1.52], "O18": [10.39, 0.98, 8.86], "O19": [9.94, 7.05, 2.75], "O20": [-0.15, 11.78, 5.2], "O21": [0.63, 2.52, 0.6], "O22": [6.67, 8.73, 8.62], "O23": [0.37, 2.01, 3.26], "O24": [2.42, 8.28, 0.55], "O25": [10.29, 5.78, 11.93], "O26": [4.2, 2.72, 5.02], "O27": [6.93, 2.51, 6.36], "O28": [7.71, 4.92, 7.4], "O29": [10.54, 0.25, 1.98], "O30": [6.43, 3.23, 3.22], "O31": [10.13, 1.13, 11.49], "O32": [0.64, 5.27, 1.4], "O33": [10.93, 3.56, 9.68], "O34": [10.04, 6.41, 5.45], "O35": [6.11, 11.62, 7.82], "O36": [1.06, 6.45, 7.1], "O37": [7.2, 9.19, 2.48], "O38": [3.29, 2.39, 9.82], "O39": [5.06, 2.98, 8.04], "O40": [6.09, 7.84, 5.69], "O41": [0.86, 4.46, 4.18], "O42": [3.58, 0.94, 7.33], "O43": [8.44, 3.21, 11.34], "O44": [5.76, 6.49, 1.13], "O45": [10.09, 4.33, 3.09], "O46": [8.73, 1.11, 3.95], "O47": [5.36, 5.22, 5.94], "O48": [4.18, 8.35, 2.67], "O49": [6.08, 4.64, 9.6], "O50": [1.18, 0.4, 10.26], "O51": [10.3, 9.67, 4.11], "O52": [8.26, 2.51, 8.84], "O53": [4.23, 1.44, 2.59], "O54": [9.02, 9.31, 6.89], "O55": [5.28, 0.24, 5.3], "O56": [1.52, 2.73, 6.12], "O57": [1.11, 7.37, 3.73], "O58": [2.7, 3.57, 2.29], "O59": [9.91, 3.28, 6.23], "O60": [3.58, 7.83, 8.31], "O61": [3.52, 6.88, 4.87], "O62": [9.04, 9.82, 9.95], "O63": [7.53, 8.25, 11.92], "Sr64": [7.97, 4.18, 5.0], "Sr65": [3.69, 2.02, 12.33], "Sr66": [10.15, 5.21, 7.72], "Sr67": [8.67, 10.24, 0.58], "Sr68": [9.08, 2.47, 1.73], "Sr69": [6.44, 10.2, 10.55], "Sr70": [2.88, 4.71, 5.82], "Sr71": [5.87, 6.55, 7.92], "Sr72": [1.45, 1.84, 8.29], "Sr73": [8.78, 0.91, 6.92], "Sr74": [6.44, 11.49, 3.05], "Sr75": [0.22, 8.78, 1.76], "Sr76": [10.63, 7.65, 10.56], "Sr77": [1.16, 4.5, 11.0], "Sr78": [7.72, 5.71, 11.25], "Sr79": [2.66, 0.68, 4.68], "Sr80": [0.17, 8.72, 6.07], "Sr81": [8.3, 8.18, 4.55], "Sr82": [3.26, 5.99, 1.32], "Sr83": [2.47, 9.2, 10.27], "Sr84": [4.75, 9.56, 6.96], "Ti85": [6.33, 5.07, 2.27], "Ti86": [11.11, 6.03, 4.12], "Ti87": [11.38, 2.72, 5.44], "Ti88": [0.38, 0.63, 0.08], "Ti89": [5.36, 6.47, 4.74], "Ti90": [2.29, 6.6, 8.41], "Ti91": [4.55, 3.09, 3.28], "Ti92": [6.87, 2.4, 11.86], "Ti93": [0.91, 3.57, 2.28], "Ti94": [6.06, 8.39, 1.34], "Ti95": [9.81, 5.61, 1.68], "Ti96": [2.75, 8.32, 4.05], "Ti97": [10.36, 0.39, 3.93], "Ti98": [4.26, 4.02, 9.63], "Ti99": [9.67, 2.36, 10.08], "Ti100": [4.56, 1.1, 8.98], "Ti101": [6.92, 3.5, 8.09], "Ti102": [3.23, 9.59, 1.41], "Ti103": [5.26, 1.64, 6.4], "Ti104": [10.87, 10.64, 9.9], "Si105": [8.45, 8.73, 8.5]}}, "gap_in_hse06_ev": 4.63, "gap_in_r2scan_ev": 3.29, "levels": [{"charges": "+1/0", "above_valence_edge_in_hse06_ev": 1.01, "below_conduction_edge_in_hse06_ev": 3.62, "above_valence_edge_in_r2scan_ev": 0.3, "notes_on_hse06": ["Here a carrier lies mainly on the film's atoms beyond the defect's first neighbours at charge +1, in a trap that the film has anyway or that the defect made."]}, {"charges": "0/−1", "above_valence_edge_in_hse06_ev": 3.8, "below_conduction_edge_in_hse06_ev": 0.83, "above_valence_edge_in_r2scan_ev": 3.2, "notes_on_hse06": ["Here a carrier lies mainly on the film's atoms beyond the defect's first neighbours at charge −1, in a trap that the film has anyway or that the defect made."]}, {"charges": "−1/−2", "above_valence_edge_in_hse06_ev": 4.22, "below_conduction_edge_in_hse06_ev": 0.41, "above_valence_edge_in_r2scan_ev": 3.49, "notes_on_hse06": ["Here a carrier lies mainly on the film's atoms beyond the defect's first neighbours at charge −1 and −2, in a trap that the film has anyway or that the defect made."]}], "states_in_hse06": [{"charge": "+1", "unpaired_electrons": 1, "carriers": "some trapped elsewhere in the film", "lowest_of_the_charges_tried_at_fermi_levels": "below 1.01 eV", "formation_energy_in_r2scan_ev": 0.23, "correction_included_in_hse06_ev": 0.02, "bonds_of_the_added_Si": "O at 1.62, O at 1.62, O at 1.65, O at 1.70 Å", "atoms_with_most_spin": [{"atom": "O35", "spin": 0.86, "from_the_added_atom_angstrom": 3.6, "bonds": "Ti at 2.03, Ti at 2.38, Sr at 2.87, Sr at 2.88, Sr at 2.90 Å"}], "unpaired_electrons_tried_in_either_method": [1], "starts": {"HSE06": 3, "r²SCAN": 9}, "largest_force_ev_per_angstrom": 0.024, "relaxed_positions_of_atoms_that_moved_over_0.15_angstrom": {"O3": [3.06, 4.8, 8.48], "O15": [8.96, 7.27, 8.74], "O22": [6.88, 8.9, 8.5], "O35": [6.3, 11.62, 8.03], "O39": [5.14, 2.84, 8.17], "O47": [5.28, 5.27, 6.09], "O54": [9.08, 9.38, 7.03], "O60": [3.67, 7.71, 8.34], "O62": [9.07, 9.74, 9.75], "Sr71": [6.14, 6.67, 7.93]}}, {"charge": "0", "unpaired_electrons": 0, "lowest_of_the_charges_tried_at_fermi_levels": "above 1.01 eV and below 3.80 eV", "formation_energy_in_r2scan_ev": 0.52, "bonds_of_the_added_Si": "O at 1.62, O at 1.62, O at 1.64, O at 1.71 Å", "unpaired_electrons_tried_in_either_method": [0], "starts": {"HSE06": 1, "r²SCAN": 7}, "largest_force_ev_per_angstrom": 0.02, "relaxed_positions_of_atoms_that_moved_over_0.15_angstrom": {"O3": [3.03, 4.83, 8.48], "O15": [9.06, 7.26, 8.73], "O22": [6.9, 8.77, 8.56], "O54": [9.05, 9.37, 7.03], "O60": [3.68, 7.71, 8.34], "O62": [9.08, 9.73, 9.75], "Sr71": [6.07, 6.62, 7.91]}}, {"charge": "−1", "unpaired_electrons": 1, "carriers": "some trapped elsewhere in the film", "lowest_of_the_charges_tried_at_fermi_levels": "above 3.80 eV and below 4.22 eV", "formation_energy_in_r2scan_ev": 3.72, "correction_included_in_hse06_ev": 0.17, "bonds_of_the_added_Si": "O at 1.62, O at 1.62, O at 1.64, O at 1.70 Å", "atoms_with_most_spin": [{"atom": "Ti88", "spin": 0.86, "from_the_added_atom_angstrom": 5.9, "bonds": "O at 1.91, O at 1.98, O at 2.09, O at 2.13, O at 2.17, O at 2.23 Å"}], "unpaired_electrons_tried_in_either_method": [1], "starts": {"HSE06": 2, "r²SCAN": 12}, "largest_force_ev_per_angstrom": 0.027, "relaxed_positions_of_atoms_that_moved_over_0.15_angstrom": {"O3": [3.02, 4.82, 8.47], "O4": [2.26, 10.93, 0.38], "O15": [9.02, 7.25, 8.68], "O22": [6.88, 8.78, 8.53], "O60": [3.68, 7.69, 8.33], "O62": [9.05, 9.72, 9.71], "Sr71": [6.08, 6.62, 7.9], "Sr78": [7.63, 5.61, 11.36]}}, {"charge": "−2", "unpaired_electrons": 2, "carriers": "some trapped elsewhere in the film", "lowest_of_the_charges_tried_at_fermi_levels": "above 4.22 eV", "formation_energy_in_r2scan_ev": 7.21, "correction_included_in_hse06_ev": 0.55, "bonds_of_the_added_Si": "O at 1.62, O at 1.62, O at 1.64, O at 1.70 Å", "atoms_with_most_spin": [{"atom": "Ti88", "spin": 0.86, "from_the_added_atom_angstrom": 5.9, "bonds": "O at 1.92, O at 1.98, O at 2.09, O at 2.12, O at 2.17, O at 2.24 Å"}, {"atom": "Ti86", "spin": 0.77, "from_the_added_atom_angstrom": 5.8, "bonds": "O at 1.80, O at 1.99, O at 2.05, O at 2.19, O at 2.20, O at 2.39 Å"}], "other_minima": [{"uncorrected_energy_over_this_in_hse06_ev": 0.8, "unpaired_electrons": 0}], "unpaired_electrons_tried_in_either_method": [0, 2], "starts": {"HSE06": 2, "r²SCAN": 21}, "largest_force_ev_per_angstrom": 0.025, "relaxed_positions_of_atoms_that_moved_over_0.15_angstrom": {"O3": [3.03, 4.82, 8.46], "O4": [2.26, 10.94, 0.36], "O6": [5.79, 1.5, 10.7], "O15": [9.03, 7.26, 8.68], "O19": [9.85, 7.19, 2.61], "O22": [6.89, 8.78, 8.53], "O60": [3.67, 7.69, 8.34], "O62": [9.05, 9.72, 9.73], "Sr66": [10.15, 5.32, 7.59], "Sr69": [6.49, 10.07, 10.49], "Sr71": [6.09, 6.62, 7.91], "Sr78": [7.63, 5.6, 11.37]}}]}